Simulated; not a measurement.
{"formula": "Ru2FeGa", "space_group": "P4/mmm", "property": "relaxed structure and formation energy", "method": {"name": "r²SCAN", "program": "dft", "known_error": "On magnetic metals in our tests, it missed measured formation enthalpies by 0.08 eV per atom and volumes by 2% on average. Its competing phases and elements may have used any of our builds. Put on one zero, their energies agreed within 0.13 meV per atom in nine of ten, but about one magnetic run in fifty ended in another state."}, "notes": ["A learned potential took the relaxation's first steps, and DFT finished it. No distortion of lower symmetry was looked for, except any that an order of spins or orbitals brings, so the crystal may be unstable against one.", "The hull is built from a list of measured and predicted phases of these elements, in the same method. Most of those were relaxed by a learned potential and then loosely by DFT, which in a few left the potential's cell as it was.", "In our tests the cohesive energies of 22 transition metals missed by 0.4 eV per atom on average, and a compound carries its elements' errors in proportion.", "The states at the Fermi level are averaged over about 0.1 eV.", "The formation energy is relative to hcp Ru, ferromagnetic bcc Fe and α-Ga.", "r²SCAN puts the magnetic metals Cr, Fe and Co too low in energy beside many of their compounds, so one that has been made can seem unstable, most of all where that element is among its competing phases. In our tests, the formation energies of CoSb, Co₂P, Zr₂Co, HfCo₂, FeGe, FeSi and Cr₃Si lay about 0.1 to 0.2 eV per atom above measured ones, but those of Pt's alloys with Cr or Fe (CrPt₃, FePt, FePt₃ and Fe₃Pt) lay about as far below.", "r²SCAN can give a metal moments that are too large, or that the real one lacks, and can choose the wrong order."], "values": {"formation_energy_eV_per_atom": -0.194, "energy_above_hull_meV_per_atom": 32, "cohesive_energy_eV_per_atom": 5.22, "band_gap_eV": 0.0, "states_at_fermi_level_per_eV_per_atom": 0.77, "unenhanced_sommerfeld_coefficient_mJ_per_K2_per_mol_of_atoms": 1.82, "density_g_per_cm3": 10.34, "volume_Å3_per_atom": 13.16, "magnetic_order": "antiferromagnetic", "kind_of_order_is_decided_in_this_method": true, "net_moment_μB_per_formula_unit": 0.0, "dimensions_of_bonding": 3, "is_polar": false, "nearest_neighbours_Å": {"Ru–Fe": 2.58, "Ru–Ga": 2.58}, "neighbours": {"Ru": "4 Fe at 2.58 Å, 4 Ga at 2.58 Å and 6 Ru (4 at 2.97 and 2 at 2.98 Å)", "Fe": "8 Ru at 2.58 Å, 4 Ga at 2.97 Å and 2 Fe at 2.98 Å", "Ga": "8 Ru at 2.58 Å, 4 Fe at 2.97 Å and 2 Ga at 2.98 Å"}, "lowest_mixture_of_other_formulas": [{"formula": "FeRu4Ga3", "space_group": "I4/mmm", "share_of_atoms": 0.667, "formation_energy_eV_per_atom": -0.28, "structure_is_by_analogy": true}, {"formula": "Fe", "share_of_atoms": 0.167}, {"formula": "Ru", "share_of_atoms": 0.167}], "energy_above_that_mixture_meV_per_atom": -7}, "structure": {"cell": {"a": 4.2, "c": 2.984}, "sites": [["Ru", "2e", 0, 0.5, 0.5], ["Fe", "1a", 0, 0, 0], ["Ga", "1c", 0.5, 0.5, 0]], "relaxed_in": "r²SCAN", "before_relaxation": {"source": "a calculated one from the Alexandria database", "space_group": "P4/mmm", "cell": {"a": 4.221, "c": 3.019}, "sites": [["Ru", "2e", 0, 0.5, 0.5], ["Fe", "1a", 0, 0, 0], ["Ga", "1c", 0.5, 0.5, 0]]}}, "notes_on_the_results": {"notes": ["The crystal lies 32 meV per atom above another structure of this formula, one from the Materials Project in space group Fm-3m. That structure has a formation energy of −0.226 eV per atom and 13.2 Å³ per atom, and is listed with 4 atoms in its primitive cell. On its own mesh of k-points, that structure's gap is zero in r²SCAN."]}, "run_times": {"relaxation_and_ground_state": ["The learned potential PET-OMat, first guess at the structure, which DFT may not use (4 atoms): 8 s on 4 vCPUs (Intel Xeon).", "r²SCAN single point, 12 runs: from 4 s (4 atoms, 160 k-points, spin-polarised) to 35 s (16 atoms, 144 k-points, spin-polarised, light settings) on 4 vCPUs, summing to 2.4 min.", "r²SCAN single point, 3 runs (spin-polarised): from 8 s (16 atoms, 144 k-points, light settings) to 98 s (16 atoms, 1,024 k-points) on 16 vCPUs (Intel Xeon), summing to 2.2 min.", "r²SCAN relaxation (4 atoms, 686 k-points, spin-polarised, 5 steps): 15 s on 4 vCPUs (Intel Xeon).", "r²SCAN relaxation, 3 runs (spin-polarised): from 10 s (16 atoms, 243 k-points, 5 steps) to 57 s (8 atoms, 2,048 k-points, 4 steps) on 16 vCPUs, summing to 90 s.", "r²SCAN single point with band energies (16 atoms, 1,024 k-points, bands at 121 k-points, spin-polarised): 66 s on 16 vCPUs (Intel Xeon).", "Together these used 88 vCPU-minutes."]}}